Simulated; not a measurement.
{"formula": "Li2ZnSnS4", "space_group": "Pc", "property": "refractive index and optical absorption", "method": {"name": "r²SCAN by independent particles, moved to HSE06's gap, without excitons, local fields, phonons or spin–orbit coupling", "program": "dft", "known_error": "In our tests on 54 crystals with direct gaps over 1.2 eV, it missed the refractive index measured below the gap by 3% on average, while Abbe numbers were about a quarter too high, and absorption near the edge was often only half the measured."}, "notes": ["The onsets share the error of HSE06's gap. In our tests on 150 semiconductors to which it gave 1 to 4 eV, HSE06 missed the measured gap by 0.3 eV on average, and was up to about 1 eV too narrow in ionic ones.", "The remaining notes are on the crystal's structure and ground state.", "The gap in r²SCAN is typically 20 to 30% too narrow, by our tests."], "values": {"refractive_index_at_long_wavelengths": 2.18, "electronic_permittivity": 4.73, "refractive_index_at_589_nm": 2.27, "refractive_index_at_589_nm_by_polarisation": {"perpendicular to the ab plane": 2.25, "along b": 2.28, "along a": 2.28}, "birefringence_at_long_wavelengths": 0.022, "birefringence_at_589_nm": 0.028, "abbe_number": 16, "onset_of_direct_absorption_at_1_per_μm_eV": 3.41, "onset_above_band_gap_eV": 0.04, "onset_of_direct_absorption_at_10_per_μm_eV": 3.86, "direct_absorption_at_589_nm_per_μm": 0, "efficiency_of_an_ideal_solar_cell_0.5_μm_thick_by_direct_absorption_percent": 1.7}, "structure": {"cell": {"a": 6.393, "b": 6.734, "c": 10.211, "beta": 128.72}, "sites": [["Li", "2a", 0, 0.1633, 0], ["Li", "2a", 0.253, 0.3346, 0.7535], ["Zn", "2a", 0.7475, 0.3263, 0.2506], ["Sn", "2a", 0.4989, 0.1724, 0.5024], ["S", "2a", 0.116, 0.1799, 0.4964], ["S", "2a", 0.3832, 0.3271, 0.2529], ["S", "2a", 0.6262, 0.1657, 0.0087], ["S", "2a", 0.866, 0.3446, 0.7487]], "relaxed_in": "r²SCAN", "starting_structure": "a calculated one from the Materials Project"}, "ground_state": {"method": "r²SCAN", "program": "dft", "energy_above_hull_meV_per_atom": 0, "magnetic_order": "none"}, "notes_on_the_results": {"notes": ["Every transition is moved up by 0.64 eV, which makes the least direct gap 3.37 eV, as in HSE06. That is also its band gap.", "The transition across r²SCAN's least direct gap, at Γ, is allowed: its Kane energy 2|p|²/m is 2.01 eV, as a mean over polarisations. Another strong transition lies only 0.07 eV higher, and isn't counted.", "Some polarisation reaches 1 per μm at 3.37 eV, and at 3.47 eV all of them do, a spread of 0.09 eV. The first polarisation lies along b and the last perpendicular to the ab plane, 90° apart.", "Up to 10 eV, the mean ε₂, smoothed, has peaks of 3.1 at 4.9 eV, 8.2 at 6.6 eV and 7.1 at 7.9 eV."]}, "run_times": {"this_property": ["HSE06 single point with band energies (16 atoms, 36 k-points, bands at 5 k-points): 38 s on 16 vCPUs (Intel Xeon).", "r²SCAN single point with independent-particle optics, 2 runs (16 atoms, 54 k-points): 38 s (1 k-point for the optics, 31 empty bands) and 9.9 min (65 empty bands) on 4 vCPUs (AMD EPYC).", "Together these used 52 vCPU-minutes."]}}